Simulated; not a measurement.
{"formula": "Ca2ScGaSe5", "space_group": "Cmc2_1", "property": "relaxed structure and formation energy", "method": {"name": "r²SCAN", "program": "dft", "known_error": "On compounds other than oxides and halides in our tests, it missed measured formation enthalpies by 0.06 eV per atom and volumes by 1.6% on average. Its competing phases and elements may have used any of our builds. Put on one zero, their energies agreed within 0.13 meV per atom in nine of ten, but about one magnetic run in fifty ended in another state."}, "notes": ["A learned potential took the relaxation's first steps, and DFT finished it. No distortion of lower symmetry was looked for, except any that an order of spins or orbitals brings, so the crystal may be unstable against one.", "The hull is built from a list of measured and predicted phases of these elements, in the same method. Most of those were relaxed by a learned potential and then loosely by DFT, which in a few left the potential's cell as it was.", "In our tests the cohesive energies of 22 transition metals missed by 0.4 eV per atom on average, and a compound carries its elements' errors in proportion.", "A label such as Ca1 counts that element's sites, in the structure's order.", "Our list of phases has no other structure of this formula, so none was compared.", "The gap in r²SCAN is typically 20 to 30% too narrow, by our tests."], "structure": {"cell": {"a": 3.924, "b": 17.769, "c": 12.481}, "sites": [["Ca", "4a", 0, 0.1169, 0], ["Ca", "4a", 0, 0.1285, 0.3555], ["Sc", "4a", 0, 0.209, 0.6496], ["Ga", "4a", 0, 0.441, 0.2432], ["Se", "4a", 0, 0.0479, 0.6297], ["Se", "4a", 0, 0.2899, 0.0036], ["Se", "4a", 0, 0.3104, 0.3045], ["Se", "4a", 0, 0.3559, 0.673], ["Se", "4a", 0, 0.4973, 0.9082]], "relaxed_in": "r²SCAN", "before_relaxation": {"source": "a calculated one from the Alexandria database", "space_group": "Cmc2_1", "cell": {"a": 3.945, "b": 17.909, "c": 12.488}, "sites": [["Ca", "4a", 0, 0.1178, 0], ["Ca", "4a", 0, 0.1277, 0.3571], ["Sc", "4a", 0, 0.2096, 0.651], ["Ga", "4a", 0, 0.4403, 0.2415], ["Se", "4a", 0, 0.0491, 0.6257], ["Se", "4a", 0, 0.2895, 0.0043], ["Se", "4a", 0, 0.3098, 0.3065], ["Se", "4a", 0, 0.3562, 0.6739], ["Se", "4a", 0, 0.4978, 0.9088]]}}, "values": {"formation_energy_eV_per_atom": -1.743, "energy_above_hull_meV_per_atom": 36, "cohesive_energy_eV_per_atom": 4.37, "band_gap_eV": 1.71, "gap_is_direct": false, "least_direct_gap_eV": 1.84, "density_g_per_cm3": 4.5, "volume_Å3_per_atom": 24.17, "magnetic_order": "none", "dimensions_of_bonding": 3, "is_polar": true, "nearest_neighbours_Å": {"Ga–Se": 2.33, "Sc–Se": 2.63, "Ca–Se": 2.96}, "neighbours": {"Ca1": "8 Se at 2.96 to 3.39 Å", "Ca2": "8 Se (7 at 3.02 to 3.29 and 1 at 3.71 Å) [1 more Se at 4.21 Å]", "Sc": "6 Se at 2.63 to 2.87 Å [ScSe₆ octahedron, angles 86 to 94°]", "Ga": "4 Se (1 at 2.33, 2 at 2.43 and 1 at 2.44 Å) [GaSe₄ tetrahedron, angles 100 to 118°]", "Se1": "2 Ga at 2.43 Å (108° apart), 1 Sc at 2.87 Å and 2 Ca at 3.35 and 3.71 Å", "Se2": "2 Sc at 2.68 Å (94° apart) and 3 Ca (2 at 3.06 and 1 at 3.07 Å)", "Se3": "1 Ga at 2.44 Å, 2 Sc at 2.78 Å and 3 Ca (1 at 3.29 and 2 at 3.39 Å)", "Se4": "1 Sc at 2.63 Å and 4 Ca (2 at 2.96 and 2 at 3.02 Å)", "Se5": "1 Ga at 2.33 Å and 4 Ca (2 at 3.05 and 2 at 3.11 Å)"}, "shortest_distances_of_other_pairs_Å": {"Sc–Ga": 3.51, "Ca–Ga": 3.9, "Ca–Ca": 3.92, "Sc–Sc": 3.92, "Ga–Ga": 3.92, "Ca–Sc": 3.94}, "lowest_mixture_of_other_formulas": [{"formula": "CaGa2Se4", "space_group": "Fddd", "share_of_atoms": 0.389, "formation_energy_eV_per_atom": -1.175, "structure_is_from": "the Materials Project"}, {"formula": "CaSe", "space_group": "Fm-3m", "share_of_atoms": 0.333, "formation_energy_eV_per_atom": -2.324, "structure_is_from": "the Materials Project"}, {"formula": "Sc2Se3", "space_group": "Fddd", "share_of_atoms": 0.278, "formation_energy_eV_per_atom": -1.97, "structure_is_from": "the Materials Project"}], "energy_above_that_mixture_meV_per_atom": 36}, "notes_on_the_results": {"notes": ["Through its 8 Se, Ca1 shares faces with 3 Ca, edges with 3 Ca, 3 Sc and 2 Ga, and corners with 4 Ca, 3 Sc and 2 Ga. Through its 8 Se, Ca2 shares faces with 3 Ca and 1 Sc, edges with 3 Ca and 2 Sc, and corners with 4 Ca, 2 Sc and 5 Ga. Through its 6 Se, Sc shares a face with 1 Ca, edges with 5 Ca, 2 Sc and 2 Ga, and corners with 5 Ca. Through its 4 Se, Ga shares edges with 2 Ca and 2 Sc, and corners with 7 Ca and 2 Ga (Ga–Se–Ga 108°).", "The formation energy is relative to fcc Ca, hcp Sc (ferromagnetic in r²SCAN, unlike the real metal; the moments lower that metal by about 40 meV per Sc atom), α-Ga and trigonal Se.", "No moments survive from a start with parallel spins.", "The band gap is indirect, from Γ to the zone-boundary point k = (0, 1, 0). The least direct gap lies at a point near k = (0, 0.17, 0). Here k is in the reciprocal axes of the conventional cell."]}, "run_times": {"relaxation_and_ground_state": ["The learned potential PET-MAD, first guess at the structure, which DFT may not use (18 atoms): 11 s on 4 vCPUs (AMD EPYC).", "r²SCAN single point, 2 runs (18 atoms): 36 s (24 k-points, spin-polarised) and 56 s (120 k-points) on 4 vCPUs (AMD EPYC).", "r²SCAN relaxation (18 atoms, 24 k-points, 6 steps): 45 s on 4 vCPUs (AMD EPYC).", "r²SCAN single point with band energies (18 atoms, 24 k-points, bands at 48 k-points): 19 s on 16 vCPUs (AMD EPYC).", "r²SCAN single point with band energies, 2 runs (18 atoms, 24 k-points, bands at 8 k-points): 26 to 29 s each on 4 vCPUs (AMD EPYC).", "Together these used 19 vCPU-minutes."]}}